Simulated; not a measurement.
{"formula": "Ta4NbCr", "space_group": "P4/mmm", "property": "optical response and colour of a metal", "method": {"name": "r²SCAN", "program": "dft", "known_error": "In our tests on 21 metals, its reflectance near 633 nm missed the measured one by 4 percentage points in the median, but by 19 to 28 in copper, TiN and AuAl₂, and in an earlier test by 38 in VN."}, "notes": ["The spectrum is that of independent particles, without local fields or spin–orbit coupling. The free electrons' damping isn't calculated, but taken as 0.1 eV. The transitions between bands are smeared by 0.1 eV, and their lifetimes, which would smooth peaks and dips, are left out.", "A reflectance is a flat surface's at normal incidence, and the colour is that of its mirror reflection in daylight. They and ε are means over polarisations. The film is free-standing and has that mean ε, and the sunlight is AM1.5G. The sphere is far smaller than the wavelength, and a value for a range is a mean over photon energy.", "These are the figures of the magnetic order that is given, and can change much with that order. The plasma energy and colour can be far off if the moments are false.", "The lowest plasmon is taken as the first energy at which ε₁ rises through zero with an ε₂ under 2, or under 5 if that zero is sharp. The strongest peak of energy loss can lie far higher. Over 8 eV ε₁ often grazes zero, so the plasmon can be many eV wide, and another zero could have counted. Its energy hasn't been tested against measurement.", "The remaining notes are on the crystal's structure and ground state.", "r²SCAN puts the magnetic metals Cr, Fe and Co too low in energy beside many of their compounds, so one that has been made can seem unstable, most of all where that element is among its competing phases.", "r²SCAN can give a metal moments that are too large, or that the real one lacks, and can choose the wrong order."], "caution": "The crystal's structure or ground state is in some doubt; see the notes after the results.", "structure": {"cell": {"a": 3.214, "c": 9.865}, "sites": [["Ta", "2g", 0, 0, 0.3488], ["Ta", "2h", 0.5, 0.5, 0.1705], ["Nb", "1a", 0, 0, 0], ["Cr", "1d", 0.5, 0.5, 0.5]], "relaxed_in": "r²SCAN", "starting_structure": "a calculated one from the Alexandria database"}, "values": {"unscreened_plasma_energy_of_free_electrons_eV": 6.75, "least_unscreened_plasma_energy_over_polarisations_eV": 4.65, "polarisation_of_plasmon_and_onset": "across c", "lowest_plasmon_eV": 21.59, "interband_onset_eV": null, "reflectance_percent": {"450 nm": 52, "550 nm": 52, "633 nm": 51, "650 nm": 52}, "permittivity_at_633_nm": {"ε1": 0.59, "ε2": 18}, "interband_ε2": {"0.5 eV": 85, "0.75 eV": 41, "1 eV": 22, "1.25 eV": 17, "1.5 eV": 15, "2 eV": 18, "3 eV": 19, "5 eV": 16}, "colour_CIELAB": {"L*": 77, "a*": -1, "b*": 0, "C*": 1}, "sunlight_absorbed_by_an_opaque_piece_percent": 35, "daylight_through_a_10_nm_film_percent": 23, "width_of_hyperbolic_range_eV": 0.0, "absorption_of_a_small_sphere_in_water_um2_per_um3": {"400 to 700 nm": 13, "700 to 1350 nm": 5.5}, "mean_interband_ε2_from_800_to_2500_nm": 31}, "ground_state": {"method": "r²SCAN", "program": "dft", "energy_above_hull_meV_per_atom": 61, "magnetic_order": "ferromagnetic", "kind_of_order_is_decided_in_this_method": false}, "notes_on_the_results": {"notes": ["The free electrons' plasma energy is 6.75 eV (7.6 across c and 4.7 along c). The plasmon is given for light polarised across c, where the crystal conducts best. That polarisation's ε₁ first rises through zero at 1.93 eV, but with an ε₂ of 17 that is too damped to count as a plasmon. The lowest zero that is sharp, or has little loss, is the plasmon at 21.59 eV.", "Up to 8 eV, the mean ε₂ of the transitions between bands has local peaks of 20 at 2.4 eV and 16 at 5.1 eV. For light polarised across c, the ε₂ of the transitions between bands is already over 1 at 0.3 eV, the lowest energy that is looked at, so no onset is given. A clear window, in which it stays under 1 just above the plasmon, is looked for only where the plasmon lies under 5 eV.", "The absorption of a small sphere of it in water has no strong, clear peak between 0.5 and 5 eV, but rises to 33 μm² per μm³ by 5 eV. The sphere's plasmon needs ε₁ near −3.5 and a small ε₂.", "From 2.87 eV to 3.77 eV, ε₁ is negative for one polarisation and positive for another, and that is the widest of several such stretches. But to count as hyperbolic it has to be larger in size than ε₂ in both, and no such range is 0.05 eV wide. Within that stretch it comes nearest at 3.22 eV, where ε is −1.4 + 18i across c and 1.5 + 19i along c.", "The remaining notes are on the crystal's structure and ground state.", "The magnetic order is undecided, since the lowest states are too close to rank with confidence."]}, "run_times": {"this_property": ["r²SCAN single point with independent-particle optics (6 atoms, 864 k-points, 432-point k-mesh for the optics, 103 bands, k·p interpolation between the k-points, spin-polarised): 1.8 min on 4 vCPUs (AMD EPYC)."]}}